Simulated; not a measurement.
{"formula": "Rb2KOBr", "space_group": "P4/mmm", "property": "refractive index and optical absorption", "method": {"name": "r²SCAN+rVV10 by independent particles, moved to HSE06's gap, without excitons, local fields, phonons or spin–orbit coupling", "program": "dft", "known_error": "In our tests on 54 crystals with direct gaps over 1.2 eV, it missed the refractive index measured below the gap by 3% on average, while Abbe numbers were about a quarter too high, and absorption near the edge was often only half the measured."}, "notes": ["The onsets share the error of HSE06's gap. In our tests on 150 semiconductors to which it gave 1 to 4 eV, HSE06 missed the measured gap by 0.3 eV on average, and was up to about 1 eV too narrow in ionic ones."], "caution": "The crystal's structure or ground state is in some doubt; see the notes after the results.", "values": {"refractive_index_at_long_wavelengths": 1.66, "electronic_permittivity": 2.76, "refractive_index_at_589_nm": 1.71, "birefringence_at_long_wavelengths": 0.023, "birefringence_at_589_nm": 0.008, "abbe_number": null, "onset_of_direct_absorption_at_1_per_μm_eV": 1.81, "onset_above_band_gap_eV": 0.06, "onset_of_direct_absorption_at_10_per_μm_eV": 5.28, "direct_absorption_at_589_nm_per_μm": 2.3, "efficiency_of_an_ideal_solar_cell_0.5_μm_thick_by_direct_absorption_percent": 23.5}, "structure": {"cell": {"a": 5.447, "c": 5.132}, "sites": [["Rb", "2e", 0, 0.5, 0.5], ["K", "1a", 0, 0, 0], ["O", "1b", 0, 0, 0.5], ["Br", "1c", 0.5, 0.5, 0]], "relaxed_in": "r²SCAN+rVV10", "starting_structure": "a calculated one, made by putting other elements into a structure from the Materials Project or the Crystallography Open Database and relaxing it with the learned potential PET-OMat"}, "ground_state": {"method": "r²SCAN+rVV10", "program": "dft", "energy_above_hull_meV_per_atom": 30, "magnetic_order": "none"}, "notes_on_the_results": {"notes": ["Every transition is moved up by 0.87 eV, which makes the least direct gap 1.76 eV, as in HSE06. That is also its band gap.", "The transition across r²SCAN+rVV10's least direct gap, at Γ, is weak: its Kane energy 2|p|²/m is 0.36 eV, as a mean over polarisations (0.54 across c and 0.00 along c). That is summed over the 2 transitions within about 0.03 eV of the lowest. No transition at that point up to 3.0 eV higher has a mean Kane energy of 1 eV.", "Some polarisation reaches 1 per μm at 1.79 eV, and at 1.93 eV all of them do, a spread of 0.15 eV. By axis, it is first reached at 1.79 eV across c and 1.93 eV along c.", "Up to 9 eV, the mean ε₂, smoothed by 0.1 eV, has a peak of 0.36 at 2.1 eV.", "Light of 589 nm lies above the direct gap, so the index there is the real part of a complex one, which we haven't tested and which can change fast with the wavelength. The mean index doesn't rise from 656 nm to 486, where it is 1.76 and 1.67, so it has no Abbe number.", "Sunlight (AM1.5G) offers 20.8 mA/cm² above the band gap of 1.76 eV, of which a film 500 nm thick on a mirror, with no reflection at its front, absorbs 17.5. With only the radiative loss of a perfect absorber with that gap, a film's efficiency would be 23.5%.", "The remaining notes are on the crystal's structure and ground state.", "The crystal's relaxation began in space group Amm2 with 5 atoms in the primitive cell, and ended within 0.03 Å of the higher symmetry of space group P4/mmm.", "At its size, the gap in r²SCAN+rVV10 is typically 20 to 40% too narrow, by our tests, and can be under half the real one."]}, "run_times": {"this_property": ["HSE06 single point with band energies (5 atoms, 108 k-points, bands at 2 k-points): 16 s on 16 vCPUs (Intel Xeon).", "r²SCAN+rVV10 single point with independent-particle optics (5 atoms, 200 k-points, 100-point k-mesh for the optics, 48 bands, k·p interpolation between the k-points): 36 s on 4 vCPUs (Intel Xeon).", "r²SCAN+rVV10 single point with independent-particle optics (5 atoms, 200 k-points, 1 k-point for the optics, 9 empty bands): 21 s on 4 vCPUs (Intel Xeon).", "Together these used 8.1 vCPU-minutes."]}}